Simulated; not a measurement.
{"formula": "Lu2GeBr2", "space_group": "R-3m", "property": "orbital make-up of the electronic states", "method": {"name": "r²SCAN+rVV10, with Löwdin's projections of the states", "program": "our DFT code", "known_error": "In our tests on 61 crystals, our DFT code and VASP agreed within 0.05 eV on a centre and 1 point on a share nine times in ten, but another choice of orbitals often changes a share by 10 to 60% of itself, and typically moves a centre by 0.1 eV, or by 0.3 for an early metal's d and 0.7 for a metal's p."}, "notes": ["Our DFT code projects the states on free atoms' orbitals, made orthogonal by Löwdin's method, and our own script averages over energy, so counts and shares are approximate.", "A shell's centre is the mean energy of the middle 80% of its filled states, over all its element's atoms, and its marks are the means around their 10% and 90% points. Its count includes its share of the bonds, so a formally empty shell has one too.", "Energies are from the valence-band top, and states are counted down to −12 eV, or −17 for Lu 5d, Ge 4s, Ge 4p and Br 4p. A shell may have gaps between its marks, so its centre is a mean and needn't be a level. Weight in a distant band can pull a mark far out, and the centre too.", "The shares of the highest filled and the lowest empty state are means over any states that are degenerate with them. Those within 0.3 eV can differ, since a flatter band nearby can outweigh that state.", "The rest of the states lies in shells that aren't named, such as most elements' outer s, or in no orbital, as between the atoms. Most metals' empty p shells aren't projected on, so their neighbours' counts and shares take in part of that weight.", "The d shell of Lu is wide enough to take in part of the neighbours' states, so its weight in the filled states can be too high.", "r²SCAN puts Lu's filled 4f levels too high, so their centre is too shallow.", "These states are calculated without spin–orbit coupling, which would split Br 4p and Lu 4f."], "caution": "The crystal's structure or ground state is in some doubt; see the notes after the results.", "structure": {"cell": {"a": 4.015, "c": 28.963}, "sites": [["Lu", "6c", 0, 0, 0.3863], ["Ge", "3a", 0, 0, 0], ["Br", "6c", 0, 0, 0.2205]], "relaxed_in": "r²SCAN+rVV10", "starting_structure": "a calculated one, made by putting other elements into a structure from the Materials Project or the Crystallography Open Database and relaxing it with the learned potential PET-OMat"}, "values": {"filled_shells": {"Lu 5d": {"electrons_per_atom": 1.9, "centre_eV": null, "lower_mark_eV": null, "upper_mark_eV": -0.7}, "Lu 4f": {"electrons_per_atom": 14.0, "centre_eV": -5.19, "lower_mark_eV": -5.3, "upper_mark_eV": -5.1}, "Ge 4s": {"electrons_per_atom": 1.3, "centre_eV": -8.18, "lower_mark_eV": -8.9, "upper_mark_eV": -6.2}, "Ge 4p": {"electrons_per_atom": 3.4, "centre_eV": -1.6, "lower_mark_eV": -3.6, "upper_mark_eV": -0.6}, "Br 4p": {"electrons_per_atom": 5.3, "centre_eV": -4.69, "lower_mark_eV": -5.6, "upper_mark_eV": -3.6}}, "shares_within_0.3_eV_of_the_valence_band_top_percent": {"Ge 4p": 46, "Lu 5d": 45, "Br 4p": 8, "Lu 4f": 1, "the rest": 1}, "shares_within_0.3_eV_of_the_conduction_band_bottom_percent": {"Lu 5d": 88, "Br 4p": 5, "Ge 4p": 3, "the rest": 3}, "shares_of_the_highest_filled_state_percent": {"Ge 4p": 46, "Lu 5d": 41, "Br 4p": 12, "Lu 4f": 1, "the rest": 1}, "shares_of_the_lowest_empty_state_percent": {"Lu 5d": 92, "Br 4p": 5, "the rest": 3}}, "ground_state": {"method": "r²SCAN+rVV10", "program": "our DFT code", "energy_above_hull_meV_per_atom": 0, "magnetic_order": "none"}, "notes_on_the_results": {"notes": ["Part of Lu 5d lies far down, among the s bands, which pull its lower mark down to −10.5 eV, and can pull its centre too, which comes out at −3.36 eV, so neither is given as a value.", "The remaining notes are on the crystal's structure and ground state.", "In r²SCAN+rVV10, a gap as narrow as this crystal's is often half the real one, or less."]}, "run_times": {"this_property": ["Our DFT code, r²SCAN+rVV10 single point with density of states (5 atoms, 9×9×9 k-mesh, 16×16×16 k-mesh for the density of states): 20 s on 16 vCPUs (AMD EPYC)."]}}